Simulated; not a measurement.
{"formula": "Sc2Fe3Co", "space_group": "P6_3/mmc", "property": "relaxed structure and formation energy", "method": {"name": "r²SCAN", "program": "dft", "known_error": "On magnetic metals in our tests, it missed measured formation enthalpies by 0.08 eV per atom and volumes by 2% on average. Its competing phases and elements may have used any of our builds. Put on one zero, their energies agreed within 0.13 meV per atom in nine of ten, but about one magnetic run in fifty ended in another state."}, "notes": ["A learned potential took the relaxation's first steps, and DFT finished it. No distortion of lower symmetry was looked for, except any that an order of spins or orbitals brings, so the crystal may be unstable against one.", "The hull is built from a list of measured and predicted phases of these elements, in the same method. Most of those were relaxed by a learned potential and then loosely by DFT, which in a few left the potential's cell as it was.", "In our tests the cohesive energies of 22 transition metals missed by 0.4 eV per atom on average, and a compound carries its elements' errors in proportion.", "The states at the Fermi level are averaged over about 0.1 eV.", "The formation energy is relative to hcp Sc (ferromagnetic in r²SCAN, unlike the real metal; the moments lower that metal by about 40 meV per Sc atom), ferromagnetic bcc Fe and ferromagnetic fcc Co (lower in r²SCAN than its usual form).", "r²SCAN puts the magnetic metals Cr, Fe and Co too low in energy beside many of their compounds, so one that has been made can seem unstable, most of all where that element is among its competing phases. In our tests, the formation energies of CoSb, Co₂P, Zr₂Co, HfCo₂, FeGe, FeSi and Cr₃Si lay about 0.1 to 0.2 eV per atom above measured ones, but those of Pt's alloys with Cr or Fe (CrPt₃, FePt, FePt₃ and Fe₃Pt) lay about as far below.", "r²SCAN can give a metal moments that are too large, or that the real one lacks, and can choose the wrong order."], "values": {"formation_energy_eV_per_atom": -0.228, "energy_above_hull_meV_per_atom": 22, "cohesive_energy_eV_per_atom": 4.69, "band_gap_eV": 0.0, "states_at_fermi_level_per_eV_per_atom": 0.37, "unenhanced_sommerfeld_coefficient_mJ_per_K2_per_mol_of_atoms": 0.86, "density_g_per_cm3": 6.02, "volume_Å3_per_atom": 14.54, "magnetic_order": "ferrimagnetic", "kind_of_order_is_decided_in_this_method": true, "net_moment_μB_per_formula_unit": 6.88, "dimensions_of_bonding": 3, "is_polar": false, "nearest_neighbours_Å": {"Fe–Co": 2.48, "Sc–Fe": 2.9}, "neighbours": {"Sc": "9 Fe (3 at 2.90 and 6 at 2.92 Å), 3 Co at 2.93 Å and 4 Sc (1 at 3.03 and 3 at 3.05 Å)", "Fe": "2 Co at 2.48 Å, 4 Fe (2 at 2.49 and 2 at 2.51 Å) and 6 Sc (2 at 2.90 and 4 at 2.92 Å) [icosahedron]", "Co": "6 Fe at 2.48 Å and 6 Sc at 2.93 Å [icosahedron]"}, "lowest_mixture_of_other_formulas": [{"formula": "Sc4Fe5Co3", "space_group": "P2", "share_of_atoms": 0.667, "formation_energy_eV_per_atom": -0.265, "structure_is_from": "our own calculations"}, {"formula": "ScFe2", "space_group": "Fd-3m", "share_of_atoms": 0.333, "formation_energy_eV_per_atom": -0.164, "structure_is_from": "the Materials Project"}], "energy_above_that_mixture_meV_per_atom": 3}, "structure": {"cell": {"a": 4.997, "c": 8.067}, "sites": [["Sc", "4f", "1/3", "2/3", 0.062], ["Fe", "6h", 0.8329, 0.6658, 0.25], ["Co", "2a", 0, 0, 0]], "relaxed_in": "r²SCAN", "before_relaxation": {"source": "a calculated one from the Alexandria database", "space_group": "P6_3/mmc", "cell": {"a": 4.928, "c": 8.072}, "sites": [["Sc", "4f", "1/3", "2/3", 0.0624], ["Fe", "6h", 0.8313, 0.6626, 0.25], ["Co", "2a", 0, 0, 0]]}}, "notes_on_the_results": {"notes": ["The crystal lies 22 meV per atom above another structure of this formula, one from Alexandria in space group R-3m. That structure has a formation energy of −0.250 eV per atom and 14.5 Å³ per atom, and is listed with 6 atoms in its primitive cell. On its own mesh of k-points, that structure's gap is zero in r²SCAN."]}, "run_times": {"relaxation_and_ground_state": ["The learned potential PET-OMat, first guess at the structure, which DFT may not use (12 atoms): 8 s on 4 vCPUs (AMD EPYC).", "r²SCAN single point, 2 runs (12 atoms, spin-polarised): 22 s (75 k-points) and 49 s (245 k-points, light settings) on 4 vCPUs (Intel Xeon).", "r²SCAN relaxation, 3 runs (spin-polarised): from 20 s (12 atoms, 320 k-points, 7 steps) to 68 s (24 atoms, 120 k-points, 6 steps) on 16 vCPUs, summing to 1.9 min.", "r²SCAN single point, 5 runs (12 atoms, light settings): from 10 s (245 k-points) to 33 s (245 k-points, spin-polarised) on 4 vCPUs (Intel Xeon), summing to 1.8 min.", "r²SCAN single point, 9 runs (spin-polarised): from 11 s to 71 s (both of those: 24 atoms, 120 k-points, light settings) on 16 vCPUs, summing to 3.7 min.", "r²SCAN single point with band energies (12 atoms, 600 k-points, bands at 125 k-points, spin-polarised): 16 s on 16 vCPUs (AMD EPYC).", "Together these used 1.8 vCPU-hours."]}}